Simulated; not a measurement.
{"formula": "Mn5PdS8", "space_group": "F-43m", "property": "plasma frequency and Fermi velocity", "method": {"name": "r²SCAN", "program": "The DFT code and BoltzTraP2 26.3.1", "known_error": "In our tests on 28 metals, its plasma frequencies missed the measured ones by 13% in the median and were mostly too high, most of all in the magnets Fe and FeSn, at 1.7 and 2.6 times the measured."}, "notes": ["BoltzTraP2 interpolated the bands from 84 irreducible k-points. The sums over the Fermi surface are at 300 K, without spin–orbit coupling. The plasma frequency is Drude's, unscreened. All electrons are taken to have one mean free path λ, which isn't calculated. Correlations that make electrons heavier are left out.", "These are the figures of the magnetic order that is given, and can change much with that order.", "The remaining notes are on the crystal's structure and ground state.", "Without a U, r²SCAN can turn an insulating sulfide or selenide with moments into a metal, as r²SCAN did GaV₄S₈ in our tests, though most such metals had no gap in HSE06 either.", "r²SCAN can give a metal moments that are too large, or that the real one lacks, and can choose the wrong order.", "r²SCAN's large moments on Mn made several metals' volumes over 5% too large in our tests."], "caution": "The crystal's structure or ground state is in some doubt; see the notes after the results.", "structure": {"cell": {"a": 10.07}, "sites": [["Mn", "4a", 0, 0, 0], ["Mn", "16e", 0.6245, 0.6245, 0.6245], ["Pd", "4c", 0.25, 0.25, 0.25], ["S", "16e", 0.3852, 0.3852, 0.3852], ["S", "16e", 0.8655, 0.8655, 0.8655]], "relaxed_in": "r²SCAN", "starting_structure": "a calculated one from the Alexandria database"}, "values": {"plasma_frequency_eV": 2.09, "rms_fermi_velocity_1e5_m_per_s": 2.93, "resistivity_times_mean_free_path_1e-16_ohm_m2": 36.7, "spin_polarisation_of_current_percent": 96}, "ground_state": {"method": "r²SCAN", "program": "dft", "energy_above_hull_meV_per_atom": 36, "magnetic_order": "ferrimagnetic"}, "notes_on_the_results": {"notes": ["The mean plasma frequency is 2.07 eV for the majority spin and 0.29 eV for the minority spin, which add in squares. In these sums the two spins have 0.34 and 0.01 states per eV and atom, with root-mean-square velocities of 2.97 and 1.99 × 10⁵ m/s. With one relaxation time, the current's spin polarisation is 96%, in favour of the majority spin.", "The remaining notes are on the crystal's structure and ground state.", "The Mn ions lie on a symmetry axis and, by a rough count from the net moment, may have their d level partly filled, and no run started from a Jahn–Teller distortion that alternates from ion to ion. So r²SCAN could have missed a gap that needs such a distortion, or an order of the orbitals or charges."]}, "run_times": {"this_property": ["r²SCAN single point with band energies, 5 runs (14 atoms, 7×7×7 k-mesh, spin-polarised): from 16 s (bands at 20 k-points) to 77 s (bands at 320 k-points) on 16 vCPUs (AMD EPYC), summing to 3.2 min.", "BoltzTraP2, band interpolation and Boltzmann transport, 3 runs (14 atoms, 9 bands): from 4 s (84 irreducible k-points) to 6 s (20 irreducible k-points) on 4 vCPUs (AMD EPYC), summing to 15 s.", "Together these used 53 vCPU-minutes."]}}